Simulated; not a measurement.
{"formula": "RbLiRuCl6", "space_group": "P312", "property": "relaxed structure and formation energy", "method": {"name": "r²SCAN+rVV10", "program": "dft"}, "notes": ["A learned potential took the relaxation's first steps, and DFT finished it. No distortion of lower symmetry was looked for, except any that an order of spins or orbitals brings, so the crystal may be unstable against one.", "The hull is built from a list of measured and predicted phases of these elements, in the same method. Most of those were relaxed by a learned potential and then loosely by DFT, which in a few left the potential's cell as it was.", "In our tests the cohesive energies of 22 transition metals missed by 0.4 eV per atom on average, and a compound carries its elements' errors in proportion.", "The formation energy is relative to bcc Rb, bcc Li, hcp Ru and Cl₂ molecules.", "Our list of phases has no other structure of this formula, so none was compared.", "Without a U, the gap in r²SCAN+rVV10 of a compound with moments on an open d shell can be several times too narrow.", "The calculation leaves out spin–orbit coupling, which is strong on Ru, and can change or remove the moments, and with them the order and any gap.", "r²SCAN+rVV10 can choose the wrong magnetic order, or give one to a crystal that really has none."], "caution": "Some of these results are doubtful; see the notes after them.", "structure": {"cell": {"a": 6.294, "c": 7.239}, "sites": [["Rb", "1a", 0, 0, 0], ["Li", "1d", "1/3", "2/3", 0.5], ["Ru", "1f", "2/3", "1/3", 0.5], ["Cl", "6l", 0.3763, 0.0202, 0.6871]], "relaxed_in": "r²SCAN+rVV10", "before_relaxation": {"source": "a calculated one from the Alexandria database", "space_group": "P312", "cell": {"a": 6.469, "c": 7.35}, "sites": [["Rb", "1a", 0, 0, 0], ["Li", "1d", "1/3", "2/3", 0.5], ["Ru", "1f", "2/3", "1/3", 0.5], ["Cl", "6l", 0.3809, 0.0257, 0.6845]]}}, "values": {"formation_energy_eV_per_atom": -1.422, "energy_above_hull_meV_per_atom": 63, "cohesive_energy_eV_per_atom": 3.31, "band_gap_eV": 0.37, "gap_is_direct": false, "least_direct_gap_eV": 0.39, "density_g_per_cm3": 2.72, "volume_Å3_per_atom": 27.59, "magnetic_order": "ferromagnetic", "kind_of_order_is_decided_in_this_method": false, "net_moment_μB_per_formula_unit": 2.0, "dimensions_of_bonding": 3, "is_polar": false, "nearest_neighbours_Å": {"Ru–Cl": 2.34, "Li–Cl": 2.5, "Rb–Cl": 3.23}, "neighbours": {"Rb": "6 Cl at 3.23 Å [RbCl₆ octahedron, angles 76 to 106°]", "Li": "6 Cl at 2.50 Å [LiCl₆ octahedron, angles 79 to 95°]", "Ru": "6 Cl at 2.34 Å [RuCl₆ octahedron, angles 86 to 95°]", "Cl": "1 Ru at 2.34 Å, 1 Li at 2.50 Å and 1 Rb at 3.23 Å"}, "shortest_distances_of_other_pairs_Å": {"Li–Ru": 3.63}, "lowest_mixture_of_other_formulas": [{"formula": "Li2RuCl6", "space_group": "P-31c", "share_of_atoms": 0.5, "formation_energy_eV_per_atom": -1.391, "structure_is_by_analogy": true}, {"formula": "Rb2RuCl6", "space_group": "I4/mmm", "share_of_atoms": 0.5, "formation_energy_eV_per_atom": -1.579, "structure_is_by_analogy": true}], "energy_above_that_mixture_meV_per_atom": 63}, "notes_on_the_results": {"notes": ["Another state ties with parallel spins, which are shown by convention.", "Through its 6 Cl, Li shares edges with 3 Ru. Through its 6 Cl, Ru shares edges with 3 Li. That count leaves out Rb.", "The magnetic order is undecided, since the lowest states are too close to rank with confidence.", "The band gap is indirect, from a point near k = (0.33, 0.33, 0.45) to M. Both edges of the gap belong to the minority spin. The least direct gap within one spin lies at a point near k = (0.33, 0.33, 0.4). Here k is in the reciprocal axes of the conventional cell."], "on_the_method": {"known_error": "On compounds with a large volume per atom in our tests, it missed measured formation enthalpies by 0.06 eV per atom and volumes by 1.7% on average. Its competing phases and elements may have used any of our builds. Put on one zero, their energies agreed within 0.13 meV per atom in nine of ten, but about one magnetic run in fifty ended in another state."}}, "run_times": {"relaxation_and_ground_state": ["The learned potential PET-MAD, first guess at the structure, which DFT may not use (9 atoms): 15 s on 4 vCPUs (AMD EPYC).", "r²SCAN+rVV10 single point, 6 runs: from 7 s (9 atoms, 4×4×4 k-mesh, spin-polarised, light settings) to 26 s (9 atoms, 192 k-points, spin-polarised) on 4 vCPUs, summing to 92 s.", "r²SCAN+rVV10 single point, 4 runs (spin-polarised): from 11 s (18 atoms, 32 k-points, light settings) to 32 s (18 atoms, 96 k-points) on 16 vCPUs, summing to 81 s.", "r²SCAN+rVV10 relaxation (9 atoms, 81 k-points, spin-polarised, 5 steps): 19 s on 16 vCPUs (Intel Xeon).", "r²SCAN+rVV10 single point with band energies, 2 runs (9 atoms, 192 k-points, spin-polarised): 21 s (bands at 97 k-points) and 21 s (bands at 43 k-points) on 16 vCPUs (Intel Xeon).", "Together these used 45 vCPU-minutes."]}}